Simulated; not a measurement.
{"property": "how strain changes a hop's barrier", "host": "rock-salt ZrN", "formula": "ZrN", "defect": "As on a site of N paired with a vacancy of N", "symbol": "As_N–v_N", "method": "Plane-wave PAW DFT, in a supercell of 128 sites with 4×4×4 k-points, Methfessel–Paxton smearing of 0.2 eV and the defect's own symmetry, at 0 K and without vibrations, dispersion or spin–orbit coupling. The starts are the lowest form and the highest saddle of the lowest path for long-range travel that a search with elastic bands had found in r²SCAN, without strain and with an older build. That path keeps the vacancy within 4.6 Å of the guest. PBEsol relaxed the atoms to 0.005 eV/Å without strain, and to 0.01 at each strain of the series. The saddle, to twice those forces, came from a minimum-mode search on 2×2×2 k-points that tested its curvature and order once but not its ends, and was mostly followed by relaxations across that mode and our own Newton steps along it. r²SCAN and RPBE each moved the atoms again, without strain. Each method has its own lattice and elastic constants, and its cutoff's middle is 510 eV in PBEsol, 570 eV in r²SCAN and 510 eV in RPBE. Each relaxed cell was searched for lower electronic states of that symmetry. A strained one starts from the unstrained structure and magnetic order, so another form may come lower under strain. Dipoles come from the stress less the perfect supercell's, averaged over the defect's own symmetry.", "known_error": "This kind missed its check against measurements. The main methods missed five measured migration volumes, all small and four of them in metals, by 93% of their mean size on average, and one in its sign. PBEsol came within 15% on average of ten activation volumes of diffusion in Cu, Ag, Au and Al, but those are mostly the vacancy's formation. Five interstitials' anisotropies at rest in bcc metals came within 4% on average, though four were measured only as one range. No compound or saddle's anisotropy was checked. The k-mesh suits the barrier and the migration volume, in which its error mostly cancels, but is coarse for each state's own relaxation volume and dipole. ", "definitions": "Strain and stress are positive in tension. The conventional cell's a lies along x and its b in the plane of x and y, and tensors are listed as xx, yy, zz, yz, xz and xy. The elastic dipole is minus the formation energy's slope in the strain, with the atoms' chemical potentials fixed. The relaxation volume is that energy's slope in the pressure, where 1 Å³ is 6.24 meV/GPa. It's the crystal's change of volume at a fixed number of sites. An atom's listed neighbours are only its nearest, and may leave out bonds that are over about a tenth longer. So these volumes and the series leave out the new site that a vacancy's atom may take elsewhere, which its formation volume and enthalpy would include. The barrier is the saddle's energy over the lowest form's, which needn't lie beside it, and leaves out the defect's formation. The migration dipole is the saddle's less the mean over the lowest form's orientations, and a positive migration volume means that pressure raises the barrier. Under biaxial strain the crystal is a film on the named plane with a free face, and under uniaxial stress a bar along the named direction with free sides, both by linear elasticity. Slopes are for the printed orientation under each equivalent plane or direction. The series takes at each sign the one that lowers the energy most, as if the defect could turn, and does so for the form and the saddle separately, so it gives the easiest copy of this hop, which needn't be enough for long-range travel. The barrier's slopes hold only while a strain splits the lowest form's orientations by less than kT.", "notes": ["Another form lay within 0.15 eV of the lowest, and could fall below it under strain.", "The series changes the barrier by more than the margin at which the search met another saddle on this path and another path's top. No such rival was strained, so at the larger strains this needn't be the barrier to travel."], "host_crystal": {"space_group": "Fm-3m", "a_b_c_Å": {"PBEsol": [4.552, 4.552, 4.552], "r²SCAN": [4.586, 4.586, 4.586], "RPBE": [4.619, 4.619, 4.619]}, "volume_per_atom_Å3": {"PBEsol": 11.79, "r²SCAN": 12.06, "RPBE": 12.32}, "bulk_modulus_GPa": {"PBEsol": 269, "r²SCAN": 262, "RPBE": 237}, "elastic_constants_in_PBEsol_GPa": {"C11": 582, "C12": 112, "C44": 124}}, "lowest_form": {"structure_in_PBEsol": {"point_group_within_0.04_Å": "4mm", "in_words": "One As has 6 Zr at 2.45 to 2.48 Å, and lies on a site of N, which in the perfect crystal has 6 neighbours at a mean 2.28 Å. A site of N, which in the perfect crystal has 6 neighbours at a mean 2.28 Å, is empty, with 1 Zr at 2.08 Å and 5 Zr at 2.32 to 2.35 Å from its middle.", "nearest_atoms_Å": ["As 0.00 0.00 -2.27", "Zr 0.00 0.00 0.19", "Zr 0.00 0.00 4.58", "Zr 0.00 2.35 2.28", "Zr -2.35 0.00 2.28", "Zr 2.35 0.00 2.28", "Zr 0.00 -2.35 2.28", "Zr -2.47 0.00 -2.27", "Zr 0.00 2.47 -2.27", "Zr 0.00 -2.47 -2.27", "Zr 2.47 0.00 -2.27", "Zr 0.00 0.00 -4.75"]}, "Bader_charges_and_volumes_in_PBEsol": "As -1.47 e and 18.7 Å³; the perfect host's N -1.87 e and 12.0 Å³; the perfect host's Zr +1.87 e and 11.6 Å³", "elastic_dipole_eV": {"PBEsol": [26.1, 26.1, 21.4, 0.0, 0.0, 0.0], "r²SCAN": [27.0, 27.0, 21.6, 0.0, 0.0, 0.0], "RPBE": [25.2, 25.2, 20.8, 0.0, 0.0, 0.0]}, "relaxation_volume_Å3": {"PBEsol": 14.6, "r²SCAN": 15.4, "RPBE": 16.0}}, "saddle": {"structure_in_PBEsol": {"point_group_within_0.04_Å": "mmm", "in_words": "One As lies between the sites, with 2 Zr at 2.26 Å. A site of N, which in the perfect crystal has 6 neighbours at a mean 2.28 Å, is empty, with 4 Zr at 2.25 to 2.34 Å and 2 Zr at 2.78 Å from its middle. A second has the same distances. The host's other largest moves are Zr by 0.66 Å and Zr by 0.66 Å.", "nearest_atoms_Å": ["As 0.00 0.00 0.00", "Zr -1.10 -1.10 -2.25", "Zr 1.10 1.10 -2.25", "Zr -1.10 -1.10 2.25", "Zr 1.10 1.10 2.25", "Zr -1.60 1.60 0.00", "Zr 1.60 -1.60 0.00", "Zr 1.13 3.48 0.00", "Zr -1.13 -3.48 0.00", "Zr 3.48 1.13 0.00", "Zr -3.48 -1.13 0.00"]}, "Bader_charges_and_volumes_in_PBEsol": "As -1.39 e and 20.4 Å³", "elastic_dipole_eV": {"PBEsol": [41.4, 41.4, 9.8, 0.0, 0.0, -14.8], "r²SCAN": [41.0, 41.0, 11.9, 0.0, 0.0, -14.4], "RPBE": [39.5, 39.5, 11.4, 0.0, 0.0, -14.3]}, "relaxation_volume_Å3": {"PBEsol": 18.4, "r²SCAN": 19.1, "RPBE": 20.4}}, "hop": {"largest_moves_between_its_ends": "As by (2.2, 2.2, 0.0) Å", "barrier_eV": {"PBEsol": 3.57, "r²SCAN": 3.65, "RPBE": 3.4}, "migration_dipole_eV": {"PBEsol": [16.9, 16.9, -14.8, 0.0, 0.0, -14.8], "r²SCAN": [15.8, 15.8, -13.3, 0.0, 0.0, -14.4], "RPBE": [15.8, 15.8, -12.3, 0.0, 0.0, -14.3]}, "migration_volume_Å3": {"PBEsol": 3.8, "r²SCAN": 3.7, "RPBE": 4.3}, "slopes_of_the_barrier": {"meV_per_%_of_biaxial_strain": {"(0 0 1)": {"PBEsol": -394, "r²SCAN": -372, "RPBE": -369}, "(0 1 0), (1 0 0)": {"PBEsol": 44, "r²SCAN": 42, "RPBE": 34}}, "meV_per_%_of_strain_under_uniaxial_stress": {"[1 0 0], [0 1 0]": {"PBEsol": -165, "r²SCAN": -153, "RPBE": -152}, "[0 0 1]": {"PBEsol": 202, "r²SCAN": 188, "RPBE": 179}}}, "classical_rates_with_an_assumed_prefactor_of_1e13_per_s": {"at_400_°C": {"log10_of_hops_per_s": {"PBEsol": -13.8, "r²SCAN": -14.3, "RPBE": -12.5}, "factor_at_1_GPa_of_pressure": {"PBEsol": 0.67, "r²SCAN": 0.67, "RPBE": 0.63}, "range_of_the_methods_in_decades": 1.8}}}, "agreement_of_the_methods": "Each of the defect's volumes and slopes has 3 methods. Of the 7 that aren't close to zero, they agree on every sign, and their range is a median 10% of the largest size.", "series_in_PBEsol": {"hydrostatic_pressure": {"volume_change_%": [-1.5, 0.0, 1.5], "pressure_GPa": [4.17, 0.0, -3.89], "lowest_form": {"mean_distance_from_As_to_its_6_nearest_Zr_Å": [2.455, 2.468, 2.481], "mean_distance_from_an_empty_site_of_N_to_its_neighbours_Å": [2.282, 2.299, 2.315]}, "saddle": {"mean_distance_from_As_to_its_2_nearest_Zr_Å": [2.251, 2.262, 2.274], "mean_distance_from_an_empty_site_of_N_to_its_neighbours_Å": [2.439, 2.456, 2.472]}, "barrier_eV": [3.668, 3.574, 3.478]}, "biaxial_strain_on_(0 0 1)_unless_another_is_named": {"strain_%": [-2.0, -1.0, 0.0, 1.0, 2.0], "stress_GPa": [-14.84, -6.95, 0.0, 6.1, 11.43], "volume_change_per_unit_strain": 1.61, "lowest_form": {"plane": ["(0 1 0)", "(0 1 0)", null, "(0 0 1)", "(0 0 1)"], "mean_distance_from_As_to_its_6_nearest_Zr_Å": [2.444, 2.456, 2.468, 2.485, 2.501], "mean_distance_from_an_empty_site_of_N_to_its_neighbours_Å": [2.261, 2.28, 2.299, 2.314, 2.329]}, "saddle": {"plane": ["(0 1 0)", "(0 1 0)", null, "(0 0 1)", "(0 0 1)"], "mean_distance_from_As_to_its_2_nearest_Zr_Å": [2.249, 2.255, 2.262, 2.283, 2.305], "mean_distance_from_an_empty_site_of_N_to_its_neighbours_Å": [2.422, 2.438, 2.456, 2.474, 2.491]}, "barrier_eV": [3.398, 3.521, 3.574, 3.222, 2.867]}, "uniaxial_stress_along_[1 0 0]_unless_another_is_named": {"strain_%": [-1.0, 0.0, 1.0], "stress_GPa": [-5.77, 0.0, 5.15], "volume_change_per_unit_strain": 0.68, "lowest_form": {"direction": ["[0 0 1]", null, "[1 0 0]"], "mean_distance_from_As_to_its_6_nearest_Zr_Å": [2.465, 2.468, 2.475], "mean_distance_from_an_empty_site_of_N_to_its_neighbours_Å": [2.29, 2.299, 2.305]}, "saddle": {"direction": ["[0 0 1]", null, "[1 0 0]"], "mean_distance_from_As_to_its_2_nearest_Zr_Å": [2.265, 2.262, 2.271], "mean_distance_from_an_empty_site_of_N_to_its_neighbours_Å": [2.448, 2.456, 2.463]}, "barrier_eV": [3.397, 3.574, 3.413]}}, "run_times": ["PBEsol relaxation and search for lower states of the perfect supercell, in the DFT code (128 atoms): 78 s on 32 vCPUs (AMD EPYC).", "PBEsol relaxation and search for lower states, in the DFT code (127 atoms): 453 s on 32 vCPUs (Intel Xeon).", "PBEsol relaxations and searches for lower states under strain of the perfect supercell, in the DFT code, 5 runs (128 atoms): 150 to 630 s each on 32 vCPUs (AMD EPYC, Intel Xeon).", "PBEsol relaxations and searches for lower states under strain, in the DFT code, 3 runs (127 atoms): 895 to 1,985 s each on 32 vCPUs (AMD EPYC, Intel Xeon).", "PBEsol saddle search, in the DFT code (127 atoms): 677 s on 32 vCPUs (AMD EPYC).", "PBEsol saddle search and search for lower states, in the DFT code (127 atoms): 425 s on 32 vCPUs (AMD EPYC 9755).", "PBEsol saddle searches and searches for lower states under strain, in the DFT code, 3 runs (127 atoms): 590 to 1,815 s each on 32 vCPUs (AMD EPYC, Intel Xeon).", "r²SCAN relaxation and search for lower states of the perfect supercell, in the DFT code (128 atoms): 92 s on 32 vCPUs (AMD EPYC).", "r²SCAN relaxation and search for lower states, in the DFT code (127 atoms): 674 s on 32 vCPUs (AMD EPYC).", "r²SCAN saddle search and search for lower states, in the DFT code (127 atoms): 814 s on 32 vCPUs (AMD EPYC).", "RPBE relaxation and search for lower states of the perfect supercell, in the DFT code (128 atoms): 78 s on 32 vCPUs (Intel Xeon).", "RPBE relaxation and search for lower states, in the DFT code (127 atoms): 353 s on 32 vCPUs (AMD EPYC).", "RPBE saddle search and search for lower states, in the DFT code (127 atoms): 643 s on 32 vCPUs (Intel Xeon)."]}